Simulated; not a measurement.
{"formula": "(VO)2(C2O4)(OH)2·2H2O", "space_group": "P-1", "property": "band gap and magnetic moments under pressure", "method": {"name": "r²SCAN+U+rVV10 (U = 1 eV on V), from cells of slightly less and more volume with the shape and atoms relaxed, at 0 K", "program": "dft", "known_error": "In our tests of r²SCAN on nine mostly stiff crystals without moments, the gap's dE/d ln V was on average 1.0 eV from the measured one and its dE/dP 7 meV per GPa, though a soft crystal's error per GPa can be many times that, and those tests say nothing of a magnet's slopes."}, "notes": ["Its molecules, chains or layers are only weakly bound to one another, so the modulus, and any slope per GPa, is rough.", "The remaining notes are on the crystal's structure and ground state.", "r²SCAN+U+rVV10 can choose the wrong magnetic order, or give one to a crystal that really has none.", "A U can give moments to a compound with one d electron that really has none, as it does the metal SrVO₃, and VO₂, whose ions really pair."], "caution": "Some of these results are doubtful; see the notes after them.", "structure": {"cell": {"a": 5.114, "b": 5.582, "c": 7.134, "alpha": 76.1, "beta": 69.3, "gamma": 76.23}, "sites": [["V", "2i", 0.0584, 0.2089, 0.3122], ["H", "2i", 0.1666, 0.6378, 0.2936], ["H", "2i", 0.2351, 0.125, 0.6317], ["H", "2i", 0.4642, 0.4544, 0.2744], ["C", "2i", 0.4034, 0.0557, 0.9343], ["O", "2i", 0.064, 0.1283, 0.5972], ["O", "2i", 0.1649, 0.1743, 0.017], ["O", "2i", 0.241, 0.6101, 0.6668], ["O", "2i", 0.2898, 0.4902, 0.2343], ["O", "2i", 0.5024, 0.0187, 0.7537]], "relaxed_in": "r²SCAN+U+rVV10 (U = 1 eV on V)", "starting_structure": "a calculated one from the Materials Cloud three-dimensional crystals database, as copied in the data set Massive Atomic Diversity"}, "values": {"gap_slope_with_pressure_meV_per_GPa": -36.0, "gap_slope_with_log_volume_eV": 1.16, "least_direct_gap_slope_with_log_volume_eV": 0.95, "log_moment_slope_with_log_volume": 0.11, "hydrostatic_bulk_modulus_GPa": 32.1}, "ground_state": {"method": "r²SCAN+U+rVV10", "program": "dft", "energy_above_hull_meV_per_atom": 37, "band_gap_eV": 2.46, "magnetic_order": "antiferromagnetic", "kind_of_order_is_decided_in_this_method": false}, "notes_on_the_results": {"notes": ["With 2% less and more volume (steps of 0.02 in ln V), and the shape and atoms relaxed, in the same magnetic order, the pressure changes by +0.69 and −0.60 GPa, which is a bulk modulus of 32.1 GPa. Each 1% of volume changes a by 0.29%, b by 0.43% and c by 0.21%, and the angles too.", "The r²SCAN+U+rVV10 gap changes by −24 meV when squeezed and by +22 meV when stretched, so dE/d ln V is 1.16 eV and dE/dP is −36.0 meV per GPa.", "The least direct gap changes by −22 meV when squeezed and by +16 meV when stretched, so its dE/d ln V is 0.95 eV and its dE/dP is −29.6 meV per GPa.", "The integral of the spin density's size, which is 0.14 μB per atom, changes by −0.22% when squeezed and by +0.21% when stretched, so d ln m/d ln V is 0.11.", "A slope of under 1 eV in the volume is within the method's error, so even its sign is unsure.", "The remaining notes are on the crystal's structure and ground state.", "The magnetic order is undecided, since the lowest states are too close to rank with confidence.", "The gap depends on the order: in r²SCAN+U+rVV10 and on the same k-points, another state, with a net moment of 1.0 μB per formula unit, has a gap that is 0.11 eV narrower."]}, "run_times": {"this_property": ["r²SCAN+U+rVV10 relaxation in a fixed cell, 11 runs (40 atoms, 120 k-points, spin-polarised): from 45 s (2 steps) to 1.9 min (7 steps) on 16 vCPUs (AMD EPYC), summing to 17 min.", "r²SCAN+U+rVV10 single point with band energies, 3 runs (40 atoms, 120 k-points, spin-polarised): from 39 s to 57 s (both of those: bands at 56 k-points) on 16 vCPUs (AMD EPYC), summing to 2.5 min.", "Together these used 5.1 vCPU-hours."]}}